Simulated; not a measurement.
{"formula": "LaTiIr2Ga", "space_group": "I-4m2", "property": "electric field gradients and quadrupole couplings", "method": {"name": "r²SCAN", "program": "dft", "known_error": "These runs use's own PAW data, which differ from the ground state's."}, "notes": ["The gradients are for atoms at rest. Vzz is the tensor's principal value of largest size. A coupling is the size of eQVzz/h, for the isotope's tabulated quadrupole moment Q (Stone, IAEA, INDC(NDS)-0833, 2021).", "Spin–orbit coupling is left out, which can move the gradients at and beside Ir. In our tests it moved some heavy elements' by next to nothing, and Bi's in Bi₂Se₃ by over half."], "caution": "Some of these results are doubtful; see the notes after them.", "structure": {"cell": {"a": 4.093, "c": 11.529}, "sites": [["La", "2a", 0, 0, 0], ["Ti", "2c", 0, 0.5, 0.25], ["Ir", "4e", 0, 0, 0.3846], ["Ga", "2d", 0, 0.5, 0.75]], "relaxed_in": "r²SCAN", "starting_structure": "a calculated one from the Alexandria database"}, "values": {"sites": {"La": {"Vzz_1e21_V_per_m2": 11.1, "asymmetry": 0.0, "isotope": "139La", "quadrupole_coupling_size_MHz": 55.1, "highest_NQR_line_MHz": 11.8}, "Ti": {"Vzz_1e21_V_per_m2": 0.91, "asymmetry": 0.0, "isotope": "49Ti", "quadrupole_coupling_size_MHz": 5.41, "highest_NQR_line_MHz": 1.16}, "Ir": {"Vzz_1e21_V_per_m2": -29.8, "asymmetry": 0.78, "Vzz_axis": "along c (towards a neighbouring Ir)", "isotope": "191Ir", "quadrupole_coupling_size_MHz": 589, "highest_NQR_line_MHz": 323}, "Ga": {"Vzz_1e21_V_per_m2": 0.8, "asymmetry": 0.0, "isotope": "69Ga", "quadrupole_coupling_size_MHz": 3.29, "highest_NQR_line_MHz": 1.64}}}, "ground_state": {"method": "r²SCAN", "program": "dft", "energy_above_hull_meV_per_atom": 29, "magnetic_order": "none"}, "notes_on_the_results": {"notes": ["By Löwdin's projections in the DFT code, Ir's d orbitals hold 8.06 electrons, and dxy + dx²−y² − (dxz + dyz)/2 − dz² is +0.13, with z along the axis of Vzz. These counts move charge from anions to cations, so they compare only between sites with like neighbours, and to about 0.03 electron. A positive imbalance makes Vzz more positive, but uneven p orbitals, which aren't counted, often outweigh it.", "The gradient at Ir is less sure than the known error says.", "At La, Ti and Ga, a coarser mesh of k-points may change the gradient by up to a quarter, or by 0.04 × 10²¹ V/m² where it is small."]}, "run_times": {"this_property": ["r²SCAN single point with electric field gradients (5 atoms, 4,000 k-points): 50 s on 4 vCPUs (Intel Xeon).", "r²SCAN single point with electric field gradients on a coarser k-mesh as a check (5 atoms, 1,944 k-points): 39 s on 4 vCPUs (Intel Xeon).", "r²SCAN single point (5 atoms, 864 k-points): 22 s on 4 vCPUs (AMD EPYC).", "Together these used 7.4 vCPU-minutes."]}}